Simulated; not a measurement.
{"formula": "NaTl3Pa2S6", "space_group": "C2/m", "property": "relaxed structure and formation energy", "method": {"name": "r²SCAN+rVV10", "program": "dft", "known_error": "On compounds of Pa to Cm in our tests, with or without rVV10, it missed over 50 measured formation enthalpies by 0.07 to 0.08 eV per atom and 147 volumes by 2.2% on average. Its competing phases and elements may have used any of our builds. Put on one zero, their energies agreed within 0.13 meV per atom in nine of ten, but about one magnetic run in fifty ended in another state."}, "notes": ["A learned potential took the relaxation's first steps, and DFT finished it. No distortion of lower symmetry was looked for, except any that an order of spins or orbitals brings, so the crystal may be unstable against one.", "The values with spin–orbit coupling rest on a further run, with no atom moved and the spins started along c. All the others leave it out. With Pa to Cm we haven't tested the coupling's effect on the formation energy against measurement, and it can differ much between functionals and between programs.", "The hull is built from a list of measured and predicted phases of these elements, in the same method. Most of those were relaxed by a learned potential and then loosely by DFT, which in a few left the potential's cell as it was.", "In our tests the cohesive energies of Th to Cm missed by up to 1 eV per atom.", "Without spin–orbit coupling, which lowers free atoms of Tl, Pb, Bi and Po, the cohesive energy is too high.", "The states at the Fermi level are averaged over about 0.1 eV.", "A label such as Tl1 counts that element's sites, in the structure's order.", "The formation energy is relative to bcc Na, hcp Tl, tetragonal Pa and orthorhombic S₈.", "Our list of phases has no other structure of this formula, so none was compared.", "Few compounds of Pa have been made, so a missing competing phase is likelier than usual.", "A partly filled 5f shell has several states in r²SCAN, and a calculation can end in one that is up to 0.1 eV per atom above the lowest, with another gap and another ranking of the magnetic orders.", "The moments on protactinium are the spins alone, without the orbital moment, which opposes the spin and is usually as large or larger. The real moments on protactinium, and their order, may be quite different, or they may vanish.", "Protactinium has no stable isotope, so this crystal is radioactive.", "r²SCAN puts the filled 5f levels of protactinium too high and the empty ones too low, which can close a gap.", "r²SCAN+rVV10 can give a metal moments that are too large, or that the real one lacks, and can choose the wrong order."], "caution": "Some of these results are doubtful; see the notes after them.", "values": {"formation_energy_eV_per_atom": -1.294, "energy_above_hull_meV_per_atom": 51, "cohesive_energy_eV_per_atom": 4.66, "band_gap_eV": 0.0, "states_at_fermi_level_per_eV_per_atom": 0.37, "unenhanced_sommerfeld_coefficient_mJ_per_K2_per_mol_of_atoms": 0.88, "density_g_per_cm3": 6.8, "volume_Å3_per_atom": 26.28, "magnetic_order": "antiferromagnetic", "kind_of_order_is_decided_in_this_method": false, "net_moment_μB_per_formula_unit": 0.0, "formation_energy_with_spin_orbit_eV_per_atom": -1.262, "band_gap_with_spin_orbit_eV": 0.0, "states_at_fermi_level_with_spin_orbit_per_eV_per_atom": 0.44, "dimensions_of_bonding": 3, "is_polar": false, "nearest_neighbours_Å": {"Pa–S": 2.57, "Na–S": 2.85, "Tl–S": 3.14}, "neighbours": {"Na": "6 S (4 at 2.85 and 2 at 3.01 Å) [NaS₆ octahedron, angles 84 to 96°]", "Tl1 and Tl2": "6 S at 3.14 to 3.35 Å", "Pa": "6 S at 2.57 to 2.79 Å [PaS₆ octahedron, angles 81 to 95°]", "S1": "2 Pa at 2.73 Å (94° apart), 1 Na at 3.01 Å and 3 Tl (2 at 3.14 and 1 at 3.22 Å)", "S2": "3 Pa (2 at 2.78 and 1 at 2.79 Å) and 3 Tl (1 at 3.30 and 2 at 3.35 Å)", "S3": "1 Pa at 2.57 Å, 2 Na at 2.85 Å and 3 Tl (2 at 3.16 and 1 at 3.17 Å)"}, "shortest_distances_of_other_pairs_Å": {"Tl–Tl": 3.9, "Na–Pa": 3.96, "Na–Na": 4.0, "Pa–Pa": 4.0}, "lowest_mixture_of_other_formulas": [{"formula": "NaPa2S5", "space_group": "P2_1/c", "share_of_atoms": 0.444, "formation_energy_eV_per_atom": -1.836, "structure_is_by_analogy": true}, {"formula": "Tl4PaS4", "space_group": "C2/m", "share_of_atoms": 0.417, "formation_energy_eV_per_atom": -0.97, "structure_is_by_analogy": true}, {"formula": "Na3PaS4", "space_group": "P2/c", "share_of_atoms": 0.074, "formation_energy_eV_per_atom": -1.689, "structure_is_by_analogy": true}, {"formula": "Tl", "share_of_atoms": 0.065}], "energy_above_that_mixture_meV_per_atom": 51}, "structure": {"cell": {"a": 18.976, "b": 3.995, "c": 8.842, "beta": 109.82}, "sites": [["Na", "2a", 0, 0, 0], ["Tl", "2c", 0, 0, 0.5], ["Tl", "4i", 0.3457, 0, 0.1724], ["Pa", "4i", 0.3356, 0, 0.6818], ["S", "4i", 0.1686, 0, 0.111], ["S", "4i", 0.1798, 0, 0.5458], ["S", "4i", 0.4788, 0, 0.7585]], "relaxed_in": "r²SCAN+rVV10", "before_relaxation": {"source": "a calculated one from the Alexandria database", "space_group": "C2/m", "cell": {"a": 19.126, "b": 4.064, "c": 8.923, "beta": 109.6}, "sites": [["Na", "2a", 0, 0, 0], ["Tl", "2c", 0, 0, 0.5], ["Tl", "4i", 0.3455, 0, 0.1678], ["Pa", "4i", 0.3344, 0, 0.6744], ["S", "4i", 0.169, 0, 0.123], ["S", "4i", 0.1796, 0, 0.5452], ["S", "4i", 0.4769, 0, 0.7556]]}}, "notes_on_the_results": {"notes": ["Through its 6 S, Na shares edges with 2 Na, 6 Tl and 4 Pa, and corners with 6 Tl. Through its 6 S, Tl1 shares edges with 2 Na, 6 Tl and 4 Pa, and corners with 4 Na and 2 Pa. Through its 6 S, Tl2 shares edges with 2 Na, 6 Tl and 4 Pa, and corners with 1 Na and 5 Pa. Through its 6 S, Pa shares edges with 2 Na, 6 Tl and 4 Pa, and corners with 6 Tl.", "The magnetic order is undecided, since the lowest states are too close to rank with confidence."]}, "run_times": {"relaxation_and_ground_state": ["The learned potential PET-MAD, first guess at the structure, which DFT may not use (12 atoms): 10 s on 4 vCPUs (Intel Xeon).", "r²SCAN+rVV10 single point (12 atoms, 36 k-points, spin-polarised): 13 s on 4 vCPUs (Intel Xeon).", "r²SCAN+rVV10 single point, 15 runs (light settings): from 4 s (12 atoms, 108 k-points) to 31 s (24 atoms, 60 k-points, spin-polarised) on 16 vCPUs (Intel Xeon), summing to 4.1 min.", "r²SCAN+rVV10 relaxation, 6 runs (spin-polarised): from 47 s (12 atoms, 120 k-points, 8 steps) to 2.9 min (24 atoms, 240 k-points, 2 steps) on 16 vCPUs (Intel Xeon), summing to 9.8 min.", "r²SCAN+rVV10 single point with band energies (24 atoms, 240 k-points, bands at 131 k-points, spin-polarised): 2.2 min on 16 vCPUs (Intel Xeon).", "r²SCAN+rVV10 single point with density of states (24 atoms, 40 k-points, 320-point k-mesh for the density of states, spin-polarised): 50 s on 16 vCPUs (Intel Xeon).", "r²SCAN+rVV10+SOC single point with density of states (24 atoms, 40 k-points, 320-point k-mesh for the density of states): 2.2 min on 16 vCPUs (Intel Xeon).", "Together these used 5.1 vCPU-hours."]}}